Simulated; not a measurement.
{"formula": "CuNb3O8", "space_group": "P2_1/c", "property": "Seebeck coefficient against doping and temperature", "of": {"carriers": "holes"}, "method": {"name": "Boltzmann equation at a constant relaxation time, on HSE06's bands with spin–orbit coupling, as our own script fitted them to its levels and r²SCAN's", "program": "The DFT code and BoltzTraP2 26.3.1", "known_error": "In our tests on 16 doped crystals with gaps under 1 eV in r²SCAN, it missed 66 measured coefficients by 20 μV/K in the median, and nine in ten by under 70. Our checks add no k-points between the lines that a note describes, so a value can occasionally be off by several times what they show, above all where many bands cross near an edge, as in a supercell."}, "notes": ["Each mass is that of one parabolic band with as many holes and the same conductivity or Seebeck coefficient.", "While one sign of carrier conducts, the coefficient depends on how the relaxation time changes with energy, and not on its length. The second set of values has scattering in proportion to the density of states, which in doped crystals missed measurements by more, nearly always falling short, and sometimes had the wrong sign.", "Doping only moves the Fermi level in the static crystal's bands, which is crude at 10²¹ per cm³. Phonon drag and polarons are left out, and whether the crystal can be so doped or so heated isn't calculated.", "The remaining notes are on the crystal's structure and ground state.", "r²SCAN binds monovalent Cu in oxides too weakly against divalent Cu and the metal, by about 0.1 eV for each Cu atom in our test against measurement. So it makes Cu₂O unstable against CuO and Cu, though the real one is stable.", "r²SCAN puts Cu's and Ag's filled d levels too high, so such a compound's gap is typically 0.8 to 1.5 eV too narrow, and can close."], "caution": "Some of these results are doubtful; see the notes after them.", "structure": {"cell": {"a": 7.523, "b": 5.047, "c": 15.314, "beta": 107.35}, "sites": [["Cu", "4e", 0.2409, 0.244, 0.0801], ["Nb", "4e", 0.0164, 0.7448, 0.1645], ["Nb", "4e", 0.2478, 0.7494, 0.4242], ["Nb", "4e", 0.4911, 0.2378, 0.3324], ["O", "4e", 0.0032, 0.0692, 0.0987], ["O", "4e", 0.0849, 0.581, 0.7844], ["O", "4e", 0.1475, 0.0734, 0.4527], ["O", "4e", 0.2349, 0.6025, 0.1549], ["O", "4e", 0.2782, 0.0781, 0.8452], ["O", "4e", 0.3507, 0.6028, 0.5387], ["O", "4e", 0.416, 0.0724, 0.2182], ["O", "4e", 0.4585, 0.5737, 0.8995]], "relaxed_in": "r²SCAN", "starting_structure": "a calculated one from the Materials Project"}, "values": {"net_doping_per_cm3": [1e+18, 1e+19, 1e+20, 1e+21], "seebeck_coefficient_microvolt_per_K": {"300 K": [743, 545, 346, 146], "600 K": [793, 594, 396, 196], "900 K": [814, 623, 425, 225]}, "seebeck_coefficient_with_scattering_by_density_of_states_microvolt_per_K": {"300 K": [726, 528, 329, 127], "600 K": [775, 577, 378, 177], "900 K": [794, 608, 410, 210]}, "seebeck_coefficient_by_axis_microvolt_per_K": {"best conducting": {"300 K": [729, 530, 331, 128], "600 K": [778, 580, 381, 202], "900 K": [822, 626, 427, 227]}, "second": {"300 K": [758, 559, 360, 160], "600 K": [800, 602, 403, 181], "900 K": [803, 614, 415, 216]}, "third": {"300 K": [816, 618, 423, null], "600 K": [null, null, null, null], "900 K": [null, null, null, null]}}, "conductivity_over_relaxation_time_1e18_per_ohm_m_s": {"300 K": [0.0026, 0.026, 0.25, 2.2], "600 K": [0.0015, 0.015, 0.15, 1.3], "900 K": [0.00097, 0.0096, 0.096, 0.88]}, "conductivity_over_relaxation_time_by_axis_1e18_per_ohm_m_s": {"best conducting": {"300 K": [0.0042, 0.042, 0.41, 3.5], "600 K": [0.0021, 0.021, 0.21, 1.9], "900 K": [0.0014, 0.014, 0.14, 1.3]}, "second": {"300 K": [0.0034, 0.034, 0.33, 3.1], "600 K": [0.0021, 0.021, 0.21, 1.8], "900 K": [0.0013, 0.013, 0.13, 1.2]}, "third": {"300 K": [0.00018, 0.0018, 0.018, null], "600 K": [null, null, null, null], "900 K": [null, null, null, null]}}, "undoped_seebeck_coefficient_microvolt_per_K": {"900 K": -479}, "undoped_seebeck_coefficient_with_scattering_by_density_of_states_microvolt_per_K": {"900 K": -660}, "undoped_seebeck_coefficient_by_axis_microvolt_per_K": {"best conducting": {"900 K": -542}, "second": {"900 K": null}, "third": {"900 K": 119}}, "undoped_conductivity_over_relaxation_time_1e18_per_ohm_m_s": {"900 K": 0.00013}, "undoped_conductivity_over_relaxation_time_by_axis_1e18_per_ohm_m_s": {"best conducting": {"900 K": 0.00019}, "second": {"900 K": null}, "third": {"900 K": 9.4e-05}}, "undoped_carriers_of_each_sign_per_cm3": {"900 K": 3.7e+16}, "fermi_level_below_the_valence_band_top_eV": {"300 K": [-0.18, -0.12, -0.06, 0.01], "600 K": [-0.4, -0.29, -0.17, -0.04], "900 K": [-0.65, -0.47, -0.29, -0.11]}, "conductivity_mass_in_electron_masses": {"300 K": [11, 11, 11, 13], "600 K": [19, 19, 19, 21], "900 K": [29, 29, 29, 32]}, "seebeck_mass_in_electron_masses": {"300 K": [6.9, 6.9, 6.8, 5.9], "600 K": [5.1, 5.1, 5.0, 4.6], "900 K": [4.2, 4.2, 4.2, 4.0]}, "highest_power_factor_over_relaxation_time_1e10_W_per_m_K2_s": {"300 K": 5.2, "600 K": 5.0, "900 K": 4.5}, "doping_at_that_power_factor_per_cm3": {"300 K": 6e+20, "600 K": 1e+21, "900 K": 1e+21}, "seebeck_coefficient_at_that_power_factor_microvolt_per_K": {"300 K": 190, "600 K": 196, "900 K": 225}, "gap_of_these_bands_eV": 1.76}, "ground_state": {"method": "r²SCAN", "program": "dft", "energy_above_hull_meV_per_atom": 18, "magnetic_order": "none"}, "notes_on_the_results": {"notes": ["The holes are so heavy that they may hop rather than move in bands, which the calculation assumes.", "The bands are r²SCAN's, corrected by a fit to HSE06's own levels at 35 k-points. Near the edges the fit misses a point that is left out of it by about 3 meV, on average.", "The bands have a gap of 1.76 eV, against a gap of 0.83 eV in r²SCAN with spin–orbit coupling.", "The sums count the calculated bands' states within 1.2 eV of the band edges, with BoltzTraP2's limit on the Fermi function's argument (fd._FD_XMAX) set to 60. For the second set, our script finds the mean squared velocity at each energy in bins of 0.005 meV, on up to eight randomly shifted k-meshes.", "BoltzTraP2 interpolated the bands from 383 k-points that symmetry leaves distinct, and misses further points near the edges by about 1 meV. The crystal's lattice planes lie up to 14.6 Å apart, so each k-point near a band edge was put on a line of 16 across the zone, at right angles to those planes. As a check, the sums were repeated with lines of half as many, and with a Fourier series that is smoother from one line to the next, each time with other random shifts. That changes the given tables of Seebeck coefficients and conductivities by 5% or less, with a coefficient's size taken as at least 86 μV/K and at most 500. Any that it changes by over 5%, or doesn't give, is null, as is an axis's coefficient wherever its conductivity is. So is any mass or power factor that rests on one, or itself changes by over 10%, or whose best doping isn't settled.", "At 900 K and light doping, the undoped crystal's own electrons and holes shrink the second set's values. Those values then hang on the gap.", "The undoped values hang on the gap, and the coefficient above all on the assumption that electrons and holes have the same relaxation time. At 900 K they hold only for a perfect crystal, since a real one's defects can outnumber so few carriers. At 300 and 600 K so few carriers cross the gap that they aren't given.", "The values without an axis are for grains of all orientations side by side. In so low a symmetry the axes are the conductivity's principal ones, which are found anew at each doping and temperature. It can conduct under 5% as well along the third as it does at best, so the coefficient there is of little use.", "The highest power factor is sought among the dopings of 10¹⁷ to 10²¹ per cm³ that give the coefficient the carriers' own sign, and leave the Fermi level within 0.5 eV of the gap. At 600 and 900 K it is still rising at one of those limits."]}, "run_times": {"this_property": ["r²SCAN+SOC single point with band energies, 6 runs (48 atoms, 36 k-points): from 53 s (bands at 5 k-points) to 1.7 min (bands at 26 k-points) on 16 vCPUs (AMD EPYC), summing to 8.1 min.", "Gaussian-process model of a hybrid's correction to the bands, 3 runs: 1 to 2 s each on 4 vCPUs (AMD EPYC), summing to 5 s.", "HSE06+SOC single point with band energies, 5 runs (48 atoms, 8 k-points, bands at 6 k-points, light settings): 9.1 to 14 min each on 8 vCPUs (AMD EPYC), summing to 60 min.", "r²SCAN+SOC single point with band energies, 9 runs (48 atoms, 36 k-points, bands at 35 k-points): 2.0 to 5.4 min each on 16 vCPUs (Intel Xeon), summing to 33 min.", "BoltzTraP2, band interpolation and Boltzmann transport, 3 runs (48 atoms, 37 bands): from 27 s (195 irreducible k-points) to 50 s (383 irreducible k-points) on 4 vCPUs (AMD EPYC), summing to 2.1 min.", "Together these used 19 vCPU-hours."]}}